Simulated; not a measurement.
{"formula": "CaBi6V4O20", "space_group": "P-1", "property": "electric field gradients and quadrupole couplings", "method": {"name": "r²SCAN", "program": "dft", "known_error": "In our tests on 74 crystals, 83 quadrupole couplings of various elements lay typically 10% from the measured ones, and within 25% four times in five, though small ones can be far off."}, "notes": ["The gradients are for atoms at rest. Vzz is the tensor's principal value of largest size. A coupling is the size of eQVzz/h, for the isotope's tabulated quadrupole moment Q (Stone, IAEA, INDC(NDS)-0833, 2021, and for Bi arXiv:2503.19488). A site's number counts its element's sites in the structure's order. The gradients are calculated with harder PAW data than usual, which can change the gradients at elements other than Bi by about a tenth.", "Spin–orbit coupling is left out, which can move the gradients at and beside Bi. In our tests it moved some heavy elements' by next to nothing, and Bi's in Bi₂Se₃ by over half.", "The remaining notes are on the crystal's structure and ground state.", "With spin–orbit coupling a gap in r²SCAN is usually too narrow, so it needn't be nearer the real one than the gap without."], "caution": "Some of these results are doubtful; see the notes after them.", "values": {"sites": {"Ca": {"Vzz_1e21_V_per_m2": 2.77, "asymmetry": 0.94, "isotope": "43Ca", "quadrupole_coupling_size_MHz": 2.73, "highest_NQR_line_MHz": 0.53}, "Bi1": {"Vzz_1e21_V_per_m2": -57.7, "asymmetry": 0.43, "Vzz_axis": "at 17° to its shortest bond (to O)", "isotope": "209Bi", "quadrupole_coupling_size_MHz": 589, "highest_NQR_line_MHz": 96.7}, "Bi2": {"Vzz_1e21_V_per_m2": -50.6, "asymmetry": 0.26, "Vzz_axis": "at 15° to its shortest bond (to O)", "isotope": "209Bi", "quadrupole_coupling_size_MHz": 516, "highest_NQR_line_MHz": 85.5}, "Bi3": {"Vzz_1e21_V_per_m2": -33.7, "asymmetry": 0.29, "Vzz_axis": "at 29° to its shortest bond (to O)", "isotope": "209Bi", "quadrupole_coupling_size_MHz": 344, "highest_NQR_line_MHz": 57.0}, "V1": {"Vzz_1e21_V_per_m2": 2.27, "asymmetry": 0.13, "isotope": "51V", "quadrupole_coupling_size_MHz": 2.85, "highest_NQR_line_MHz": 0.61}, "V2": {"Vzz_1e21_V_per_m2": -2.62, "asymmetry": 0.86, "isotope": "51V", "quadrupole_coupling_size_MHz": 3.3, "highest_NQR_line_MHz": 0.651}, "O1": {"Vzz_1e21_V_per_m2": -2.54, "asymmetry": 0.54, "isotope": "17O", "quadrupole_coupling_size_MHz": 1.57, "highest_NQR_line_MHz": 0.448}, "O2": {"Vzz_1e21_V_per_m2": 2.47, "asymmetry": 0.09, "isotope": "17O", "quadrupole_coupling_size_MHz": 1.53, "highest_NQR_line_MHz": 0.457}, "O3": {"Vzz_1e21_V_per_m2": 3.17, "asymmetry": 0.47, "isotope": "17O", "quadrupole_coupling_size_MHz": 1.96, "highest_NQR_line_MHz": 0.566}, "O4": {"Vzz_1e21_V_per_m2": -3.39, "asymmetry": 0.21, "isotope": "17O", "quadrupole_coupling_size_MHz": 2.1, "highest_NQR_line_MHz": 0.625}, "O5": {"Vzz_1e21_V_per_m2": -2.29, "asymmetry": 0.63, "isotope": "17O", "quadrupole_coupling_size_MHz": 1.42, "highest_NQR_line_MHz": 0.399}, "O6": {"Vzz_1e21_V_per_m2": -6.15, "asymmetry": 0.53, "isotope": "17O", "quadrupole_coupling_size_MHz": 3.8, "highest_NQR_line_MHz": 1.09}, "O7": {"Vzz_1e21_V_per_m2": 3.27, "asymmetry": 0.22, "isotope": "17O", "quadrupole_coupling_size_MHz": 2.03, "highest_NQR_line_MHz": 0.602}, "O8": {"Vzz_1e21_V_per_m2": 3.42, "asymmetry": 0.34, "isotope": "17O", "quadrupole_coupling_size_MHz": 2.12, "highest_NQR_line_MHz": 0.622}, "O9": {"Vzz_1e21_V_per_m2": -4.44, "asymmetry": 0.41, "isotope": "17O", "quadrupole_coupling_size_MHz": 2.75, "highest_NQR_line_MHz": 0.8}, "O10": {"Vzz_1e21_V_per_m2": 3.15, "asymmetry": 0.22, "isotope": "17O", "quadrupole_coupling_size_MHz": 1.95, "highest_NQR_line_MHz": 0.579}}}, "structure": {"cell": {"a": 7.069, "b": 7.882, "c": 9.441, "alpha": 106.35, "beta": 94.35, "gamma": 112.91}, "sites": [["Ca", "1a", 0, 0, 0], ["Bi", "2i", 0.1975, 0.7113, 0.6714], ["Bi", "2i", 0.3491, 0.1334, 0.5214], ["Bi", "2i", 0.4205, 0.7896, 0.0699], ["V", "2i", 0.0553, 0.2704, 0.7635], ["V", "2i", 0.3363, 0.3845, 0.2543], ["O", "2i", 0.0611, 0.8052, 0.4214], ["O", "2i", 0.0961, 0.2243, 0.2652], ["O", "2i", 0.1181, 0.8355, 0.1341], ["O", "2i", 0.1653, 0.5232, 0.8351], ["O", "2i", 0.2462, 0.1882, 0.7595], ["O", "2i", 0.3366, 0.9094, 0.8939], ["O", "2i", 0.3449, 0.2925, 0.0697], ["O", "2i", 0.3565, 0.6188, 0.3082], ["O", "2i", 0.4488, 0.9651, 0.6286], ["O", "2i", 0.4675, 0.6226, 0.6332]], "relaxed_in": "r²SCAN", "starting_structure": "a calculated one from the Materials Cloud three-dimensional crystals database, as copied in the data set Massive Atomic Diversity"}, "ground_state": {"method": "r²SCAN", "program": "dft", "energy_above_hull_meV_per_atom": 0, "magnetic_order": "none"}, "notes_on_the_results": {"notes": ["By Löwdin's projections, Bi1's p orbital along the axis of Vzz holds 0.64 electrons, and the two across it 0.49 each on average; Bi2's p orbital along the axis of Vzz holds 0.62 electrons, and the two across it 0.49 each on average; Bi3's p orbital along the axis of Vzz holds 0.55 electrons, and the two across it 0.48 each on average. These counts move charge from anions to cations, so they compare only between sites with like neighbours, and to about 0.03 electron. In our tests an imbalance of under 0.2 electron followed the gradient poorly.", "Where the asymmetry is near 1, Vzz's sign and axis say little.", "The remaining notes are on the crystal's structure and ground state.", "The ground state's band edges weren't searched for again with spin–orbit coupling, so its gap with that may be too wide.", "Without spin–orbit coupling, a wide gap in r²SCAN of an oxide of Bi is typically within about 10% of the measured edge of absorption."]}, "run_times": {"this_property": ["r²SCAN single point with electric field gradients (31 atoms, 100 k-points, 800 eV cutoff): 75 s on 16 vCPUs (AMD EPYC).", "r²SCAN single point (31 atoms, 100 k-points): 42 s on 16 vCPUs (AMD EPYC).", "Together these used 31 vCPU-minutes."]}}